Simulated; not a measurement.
{"formula": "Na2Fe(CO3)(SO4)", "space_group": "P2_1/m", "property": "altermagnetism and spin splitting", "method": {"name": "r²SCAN+U (U = 2.5 eV on Fe)", "program": "dft", "known_error": "Its classing of a given order agreed with a second analysis for all 137 antiferromagnets in our tests, so it is as sure as the calculated order and structure."}, "notes": ["In the calculated order, spins are opposed in half of the Fe–Fe pairs at 4.81 Å and in half at 5.07 Å. The real crystal's pattern can be another.", "The remaining notes are on the crystal's structure and ground state.", "In our tests on oxides, the gap in r²SCAN with a U missed measured ones by 0.5 eV on average, and was about as often too wide as too narrow.", "r²SCAN+U can choose the wrong magnetic order, or give one to a crystal that really has none."], "structure": {"cell": {"a": 5.144, "b": 6.73, "c": 8.973, "beta": 90.91}, "sites": [["Na", "4f", 0.233, 0.0025, 0.2895], ["Fe", "2e", 0.778, 0.25, 0.1411], ["C", "2e", 0.7253, 0.25, 0.4202], ["S", "2e", 0.2767, 0.25, 0.92], ["O", "2e", 0.1741, 0.25, 0.0746], ["O", "2e", 0.5387, 0.25, 0.3175], ["O", "2e", 0.5667, 0.25, 0.9296], ["O", "2e", 0.6746, 0.25, 0.5562], ["O", "2e", 0.9572, 0.25, 0.3679], ["O", "4f", 0.1831, 0.072, 0.8401]], "relaxed_in": "r²SCAN+U (U = 2.5 eV on Fe)", "starting_structure": "a calculated one from the Materials Project"}, "values": {"is_altermagnet": false, "largest_spin_moment_within_a_sphere_μB": 3.41}, "ground_state": {"method": "r²SCAN+U", "program": "dft", "energy_above_hull_meV_per_atom": 54, "magnetic_order": "antiferromagnetic"}, "notes_on_the_results": {"notes": ["It isn't an altermagnet, since a translation takes one spin's atoms to the other's, which makes the two spins' bands the same at every k-point. None of the orders that were searched is one."]}}